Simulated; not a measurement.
{"formula": "Sn5Te6", "space_group": "C2/m", "property": "relaxed structure and formation energy", "method": {"name": "r²SCAN+rVV10", "program": "dft", "known_error": "On compounds with a large volume per atom in our tests, it missed measured formation enthalpies by 0.06 eV per atom and volumes by 1.7% on average. Its competing phases and elements may have used any of our builds. Put on one zero, their energies agreed within 0.13 meV per atom in nine of ten, but about one magnetic run in fifty ended in another state."}, "notes": ["A learned potential took the relaxation's first steps, and DFT finished it. No distortion of lower symmetry was looked for, except any that an order of spins or orbitals brings, so the crystal may be unstable against one.", "The values with spin–orbit coupling rest on a further run, with no atom moved. All the others leave it out.", "The hull is built from a list of measured and predicted phases of these elements, in the same method. Most of those were relaxed by a learned potential and then loosely by DFT, which in a few left the potential's cell as it was.", "The states at the Fermi level are averaged over about 0.1 eV.", "A label such as Sn1 counts that element's sites, in the structure's order.", "The formation energy is relative to grey Sn and trigonal Te.", "Our list of phases has no other structure of this formula, so none was compared."], "structure": {"cell": {"a": 7.529, "b": 13.087, "c": 7.614, "beta": 109.47}, "sites": [["Sn", "2a", 0, 0, 0], ["Sn", "4g", 0, 0.3253, 0], ["Sn", "4h", 0, 0.1609, 0.5], ["Te", "4i", 0.2528, 0, 0.7511], ["Te", "8j", 0.2454, 0.3352, 0.7455]], "relaxed_in": "r²SCAN+rVV10", "before_relaxation": {"source": "a calculated one from the Alexandria database", "space_group": "C2/m", "cell": {"a": 7.632, "b": 13.28, "c": 7.714, "beta": 109.42}, "sites": [["Sn", "2a", 0, 0, 0], ["Sn", "4g", 0, 0.3248, 0], ["Sn", "4h", 0, 0.1611, 0.5], ["Te", "4i", 0.25, 0, 0.7504], ["Te", "8j", 0.2478, 0.3344, 0.7476]]}}, "values": {"formation_energy_eV_per_atom": -0.25, "energy_above_hull_meV_per_atom": 14, "cohesive_energy_eV_per_atom": 3.19, "band_gap_eV": 0.0, "states_at_fermi_level_per_eV_per_atom": 0.45, "unenhanced_sommerfeld_coefficient_mJ_per_K2_per_mol_of_atoms": 1.06, "density_g_per_cm3": 6.38, "volume_Å3_per_atom": 32.15, "magnetic_order": "none", "formation_energy_with_spin_orbit_eV_per_atom": -0.242, "band_gap_with_spin_orbit_eV": 0.0, "states_at_fermi_level_with_spin_orbit_per_eV_per_atom": 0.43, "dimensions_of_bonding": 3, "is_polar": false, "nearest_neighbours_Å": {"Sn–Te": 3.05}, "neighbours": {"Sn1": "6 Te at 3.10 Å [SnTe₆ octahedron]", "Sn2": "6 Te (2 at 3.06, 2 at 3.09 and 2 at 3.15 Å) [SnTe₆ octahedron, angles 87 to 93°]", "Sn3": "6 Te (2 at 3.05, 2 at 3.09 and 2 at 3.13 Å) [SnTe₆ octahedron, angles 87 to 93°]", "Te1": "5 Sn (2 at 3.05, 1 at 3.10 and 2 at 3.15 Å)", "Te2": "5 Sn at 3.06 to 3.13 Å"}, "lowest_mixture_of_other_formulas": [{"formula": "Sn4Te5", "space_group": "P-3m1", "share_of_atoms": 0.818, "formation_energy_eV_per_atom": -0.26, "structure_is_by_analogy": true}, {"formula": "SnTe", "space_group": "Fm-3m", "share_of_atoms": 0.182, "formation_energy_eV_per_atom": -0.283, "structure_is_from": "the Materials Project"}], "energy_above_that_mixture_meV_per_atom": 14}, "notes_on_the_results": {"notes": ["Through their 6 Te, Sn1 and Sn2 each share edges with 10 Sn, and corners with 4 Sn (Sn–Te–Sn 177 to 178°). Through its 6 Te, Sn3 shares edges with 9 Sn, and corners with 6 Sn (Sn–Te–Sn 177 to 178°).", "The relaxed crystal is itself among the listed phases, one from Alexandria.", "No moments survive from a start with parallel spins."]}, "run_times": {"relaxation_and_ground_state": ["The learned potential PET-MAD, first guess at the structure, which DFT may not use (11 atoms): 16 s on 4 vCPUs (AMD EPYC).", "r²SCAN+rVV10 single point (11 atoms, 3×3×3 k-mesh, spin-polarised): 19 s on 4 vCPUs (AMD EPYC).", "r²SCAN+rVV10 single point, 3 runs (11 atoms): from 7 s (96 k-points, light settings) to 12 s (294 k-points) on 16 vCPUs (AMD EPYC), summing to 30 s.", "r²SCAN+rVV10 relaxation (11 atoms, 5×5×5 k-mesh, 5 steps): 16 s on 16 vCPUs (AMD EPYC).", "r²SCAN+rVV10 single point with band energies (11 atoms, 135 k-points, bands at 211 k-points): 21 s on 16 vCPUs (AMD EPYC).", "r²SCAN+rVV10 single point with density of states (11 atoms, 4×4×4 k-mesh, 8×8×8 k-mesh for the density of states): 14 s on 16 vCPUs (AMD EPYC).", "r²SCAN+rVV10+SOC single point with density of states (11 atoms, 4×4×4 k-mesh, 8×8×8 k-mesh for the density of states): 67 s on 16 vCPUs (AMD EPYC).", "Together these used 42 vCPU-minutes."]}}